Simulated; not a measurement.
{"formula": "CaTiSb", "space_group": "P4/nmm", "property": "magnetic ground state among collinear orders", "method": {"name": "r²SCAN", "program": "dft", "known_error": "On metals with no moment on V to Ni or in an f shell in our tests, it told rightly whether a magnet has a net moment or is an antiferromagnet in 4 of 7, gave moments to 7 of 18 that have no magnetic order, and made weak magnets' moments several times too large. Its competing phases and elements may have used any of our builds. Put on one zero, their energies agreed within 0.13 meV per atom in nine of ten, but about one magnetic run in fifty ended in another state."}, "notes": ["The moments are spins alone, and a site's is that within a sphere whose radius is about 0.4 of its atom's shortest bond.", "The values with spin–orbit coupling rest on a further run, with no atom moved and the spins started along c. All the others leave it out.", "r²SCAN can give a metal moments that are too large, or that the real one lacks, and can choose the wrong order."], "caution": "Some of these results are doubtful; see the notes after them.", "values": {"magnetic_order": "antiferromagnetic", "kind_of_order_is_decided_in_this_method": true, "net_moment_μB_per_formula_unit": 0.0, "site_moments_μB": {"Ti": [1.11, -1.11]}, "with_spin_orbit": {"sizes_of_spin_moments_μB": {"Ti": 1.11}}, "without_it_on_the_same_k_points": {"sizes_of_spin_moments_μB": {"Ti": 1.11}}, "list_of_orders": [{"order": "the ground state's order (spins opposed in half of the Ti–Ti pairs at 3.04 Å, all at 4.30 Å and all at 8.04 Å)", "energy_meV_per_magnetic_atom": -48}, {"order": "spins opposed in half of the Ti–Ti pairs at 3.04 Å, all at 4.30 Å and none at 8.04 Å", "energy_meV_per_magnetic_atom": -47}, {"order": "spins opposed in half of the Ti–Ti pairs at 3.04 Å, half at 4.30 Å and none at 8.04 Å", "energy_meV_per_magnetic_atom": -14.0}, {"order": "spins opposed in half of the Ti–Ti pairs at 3.04 Å, half at 4.30 Å and all at 8.04 Å", "energy_meV_per_magnetic_atom": -12.3}, {"order": "parallel spins (0.9 μB on Ti)", "energy_meV_per_magnetic_atom": 0}, {"order": "spins opposed in all of the Ti–Ti pairs at 3.04 Å, none at 4.30 Å and none at 8.04 Å (0.6 μB on Ti)", "energy_meV_per_magnetic_atom": 35}]}, "structure": {"origin_choice": 2, "cell": {"a": 4.3, "c": 8.066}, "sites": [["Ca", "2c", 0.25, 0.25, 0.3402], ["Ti", "2a", 0.75, 0.25, 0], ["Sb", "2c", 0.25, 0.25, 0.7573]], "relaxed_in": "r²SCAN", "starting_structure": "a calculated one from the Alexandria database"}, "ground_state": {"method": "r²SCAN", "program": "dft", "energy_above_hull_meV_per_atom": 63}, "notes_on_the_results": {"notes": ["By their coarse meshes of k-points, the list's energies can be several meV off.", "Spins are opposed in half of the Ti–Ti pairs at 3.04 Å and in all at 4.30 Å. The spins form alternating (111) layers, 2.8 Å apart.", "This is the lowest state found from nine collinear starts. The list's distances and energies, per Ti, are from rougher runs with fewer k-points, on the structure relaxed from parallel spins. With the two compared states relaxed and with the full k-points, this state lies 49 meV per Ti below parallel spins. The list leaves out further states, from −0.4 up.", "The ground state's bands, in r²SCAN, touch or overlap only slightly, and that functional can close a real gap."]}}